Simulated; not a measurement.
{"formula": "ZnZrO3", "space_group": "R-3c", "property": "Seebeck coefficient against doping and temperature", "of": {"carriers": "electrons"}, "method": {"name": "Boltzmann equation at a constant relaxation time, on r²SCAN's bands with spin–orbit coupling", "program": "The DFT code and BoltzTraP2 26.3.1", "known_error": "In our only tests with gaps over 1 eV in r²SCAN, on three oxides and TiCoSb, whose gaps reach 2.2 eV, it fell short of all 14 measured coefficients, typically by a third."}, "notes": ["BoltzTraP2 interpolated the bands from 98 k-points that symmetry leaves distinct, and misses further points near the edges by about 2 meV.", "Each mass is that of one parabolic band with as many electrons and the same conductivity or Seebeck coefficient.", "The values without an axis are for grains of all orientations side by side.", "While one sign of carrier conducts, the coefficient depends on how the relaxation time changes with energy, and not on its length. The second set of values has scattering in proportion to the density of states, which in doped crystals missed measurements by more, nearly always falling short, and sometimes had the wrong sign.", "Doping only moves the Fermi level in the static crystal's bands, which is crude at 10²¹ per cm³. Phonon drag and polarons are left out, and whether the crystal can be so doped or so heated isn't calculated.", "The remaining notes are on the crystal's structure and ground state.", "The gap in r²SCAN is typically 20 to 30% too narrow, by our tests."], "values": {"net_doping_per_cm3": [1e+18, 1e+19, 1e+20, 1e+21], "seebeck_coefficient_microvolt_per_K": {"300 K": [-406, -215, -70, -44], "600 K": [-498, -303, -130, -84], "900 K": [-568, -372, -195, -126]}, "seebeck_coefficient_with_scattering_by_density_of_states_microvolt_per_K": {"300 K": [-352, -168, -39, 64], "600 K": [-442, -248, -79, 50], "900 K": [-496, -300, -117, 24]}, "seebeck_coefficient_by_axis_microvolt_per_K": {"a": {"300 K": [-406, -215, -70, -37], "600 K": [-498, -302, -129, -73], "900 K": [-564, -368, -189, -112]}, "c": {"300 K": [-405, -214, -72, -63], "600 K": [-501, -306, -138, -116], "900 K": [-587, -391, -220, -164]}}, "conductivity_over_relaxation_time_1e18_per_ohm_m_s": {"300 K": [0.057, 0.56, 5.1, 28], "600 K": [0.052, 0.52, 4.8, 26], "900 K": [0.045, 0.45, 4.1, 24]}, "conductivity_over_relaxation_time_by_axis_1e18_per_ohm_m_s": {"a": {"300 K": [0.069, 0.69, 6.2, 31], "600 K": [0.064, 0.64, 5.8, 29], "900 K": [0.055, 0.54, 4.9, 27]}, "c": {"300 K": [0.031, 0.31, 2.8, 21], "600 K": [0.029, 0.29, 2.7, 20], "900 K": [0.026, 0.26, 2.5, 19]}}, "fermi_level_above_the_conduction_band_bottom_eV": {"300 K": [-0.06, 0.01, 0.14, 0.46], "600 K": [-0.17, -0.05, 0.12, 0.42], "900 K": [-0.31, -0.13, 0.08, 0.37]}, "conductivity_mass_in_electron_masses": {"300 K": [0.5, 0.5, 0.55, 1.0], "600 K": [0.54, 0.54, 0.59, 1.1], "900 K": [0.62, 0.63, 0.69, 1.2]}, "seebeck_mass_in_electron_masses": {"300 K": [0.5, 0.51, 0.52, 1.5], "600 K": [0.52, 0.52, 0.54, 1.5], "900 K": [0.6, 0.6, 0.66, 1.6]}, "highest_power_factor_over_relaxation_time_1e10_W_per_m_K2_s": {"300 K": 5.3, "600 K": 19, "900 K": 38}, "doping_at_that_power_factor_per_cm3": {"300 K": 1e+21, "600 K": 1e+21, "900 K": 1e+21}, "seebeck_coefficient_at_that_power_factor_microvolt_per_K": {"300 K": -44, "600 K": -84, "900 K": -126}, "with_a_coefficient_of_at_least_100_microvolt_per_K": {"highest_power_factor_over_relaxation_time_1e10_W_per_m_K2_s": {"300 K": 3.0, "600 K": 8.1}, "doping_at_that_power_factor_per_cm3": {"300 K": 3e+19, "600 K": 9e+19}, "seebeck_coefficient_at_that_power_factor_microvolt_per_K": {"300 K": -137, "600 K": -135}}, "gap_of_these_bands_eV": 4.22}, "structure": {"cell": {"a": 5.346, "c": 14.573}, "sites": [["Zn", "6a", 0, 0, 0.25], ["Zr", "6b", 0, 0, 0], ["O", "18e", 0.3575, 0, 0.25]], "relaxed_in": "r²SCAN", "starting_structure": "a guess, made by putting other elements into a known structure and scaling its cell"}, "ground_state": {"method": "r²SCAN", "program": "dft", "energy_above_hull_meV_per_atom": 98, "magnetic_order": "none"}, "notes_on_the_results": {"notes": ["The bands have a gap of 4.22 eV, against a gap of 4.22 eV without spin–orbit coupling.", "Within 0.3 eV of their bottom, the conduction bands have minima at Γ (one valley).", "The highest power factor is sought among the dopings of 10¹⁷ to 10²¹ per cm³ that give the coefficient the carriers' own sign, and leave the Fermi level within 0.5 eV of the gap. At 300, 600 and 900 K it is still rising at one of those limits. At 300 and 600 K its coefficient is under 100 μV/K in size, so the carriers' own conduction of heat would leave a poor thermoelectric."]}, "run_times": {"this_property": ["r²SCAN+SOC single point with band energies, 2 runs (10 atoms, 108 k-points): 8 s (bands at 74 k-points) and 10 s (bands at 44 k-points) on 16 vCPUs (Intel Xeon).", "r²SCAN+SOC single point with band energies (10 atoms, 108 k-points, bands at 8 k-points): 20 s on 4 vCPUs (Intel Xeon).", "BoltzTraP2, band interpolation and Boltzmann transport (10 atoms, 12 bands, 98 irreducible k-points): 7 s on 4 vCPUs (AMD EPYC).", "BoltzTraP2, band interpolation and search for valleys (10 atoms, 12 bands, 98 irreducible k-points): 2 s on 4 vCPUs (AMD EPYC).", "Together these used 6.7 vCPU-minutes."]}}